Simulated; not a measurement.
{"formula": "Au2HfAl", "space_group": "Fm-3m", "property": "relaxed structure and ground state", "method": {"name": "SCAN", "program": "VASP 6.6.1", "in_general": "The crystal is relaxed with density functional theory in VASP, a plane-wave PAW code, using SCAN, a meta-GGA functional, with spin. DFT starts from a learned potential's guess (PET-MAD or PET-OMat) where that lies near the starting structure, and from the starting structure too where the guess goes far. A few collinear magnetic orders are tried wherever a moment survives, and the relaxation keeps the starting symmetry unless such an order lowers it. All this is at 0 K, for perfectly ordered crystals, without zero-point energy, spin–orbit coupling, a Hubbard U or long-range dispersion forces. VASP gives the energies, forces and stresses, and our own optimiser moves the atoms and the cell, with the stress corrected for the finite cutoff."}, "values": {"volume_Å3_per_atom": 17.23, "density_g_per_cm3": 14.44, "formation_energy_eV_per_atom": -0.726, "band_gap_eV": 0.0, "magnetic_order": "none"}, "structure": {"cell": {"a": 6.509}, "sites": [["Au", "8c", 0.25, 0.25, 0.25], ["Hf", "4a", 0, 0, 0], ["Al", "4b", 0.5, 0.5, 0.5]], "relaxed_in": "SCAN", "starting_structure": "a calculated one from the Materials Project", "before_relaxation": {"space_group": "Fm-3m", "cell": {"a": 6.624}, "sites": [["Au", "8c", 0.25, 0.25, 0.25], ["Hf", "4a", 0, 0, 0], ["Al", "4b", 0.5, 0.5, 0.5]]}}, "notes_on_the_results": {"notes": ["Relaxed Au₂HfAl: space group Fm-3m, 4 atoms in the primitive cell, 17.23 Å³ per atom, 14.44 g/cm³", "Neighbours: Au has 4 Al at 2.82 Å, 4 Hf at 2.82 Å and 6 Au at 3.25 Å. Hf has 8 Au at 2.82 Å and 6 Al at 3.25 Å. Al has 8 Au at 2.82 Å and 6 Hf at 3.25 Å.", "Formation energy: −0.726 eV per atom, from fcc Au (space group Fm-3m), hcp Hf (space group P6_3/mmc) and fcc Al (space group Fm-3m).", "Magnetism: no moments. No lower state came from starting with parallel spins.", "Band gap (SCAN): none, so it is a metal. The density of states at the Fermi level, averaged over about 0.1 eV, is 0.27 per eV per atom."]}, "run_times": {"this_calculation": ["VASP, SCAN single point, 3 runs (4 atoms, light settings): from 25 s (7×7×7 k-mesh) to 64 s (7×7×7 k-mesh, spin-polarised) on 4 vCPUs (AMD EPYC), summing to 2.3 min.", "The learned potential PET-OMat, finite-difference Hessian to precondition DFT's relaxation, 2 runs (4 atoms): 7 to 12 s each on 4 vCPUs (AMD EPYC).", "VASP, SCAN relaxation (4 atoms, 7×7×7 k-mesh, 3 steps): 79 s on 4 vCPUs (AMD EPYC).", "VASP, SCAN relaxation (4 atoms, 12×12×12 k-mesh, 3 steps): 3.6 min on 16 vCPUs (Intel Xeon).", "VASP, SCAN single point with band energies (4 atoms, 9×9×9 k-mesh, bands at 72 k-points): 1.9 min on 4 vCPUs (AMD EPYC).", "Together these used 81 vCPU-minutes."]}}